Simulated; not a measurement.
{"formula": "Na4Al3Si3O12I", "space_group": "P-43n", "property": "spin–orbit splittings at the band edges", "method": {"name": "r²SCAN with spin–orbit coupling", "program": "dft", "known_error": "In our tests on 11 semiconductors with no atom heavier than tellurium, r²SCAN's split-off energies were typically 5% under the measured ones (in Carrier and Wei, arXiv:cond-mat/0403409), while its gaps are usually too narrow, and its spin splittings have had only one test against measurement (Sakano et al., arXiv:1205.3005)."}, "notes": ["The bands, and so the gap, were made self-consistent with spin–orbit coupling, with no atom moved.", "The remaining notes are on the crystal's structure and ground state.", "The gap in r²SCAN is typically 20 to 30% too narrow, by our tests.", "With spin–orbit coupling a gap in r²SCAN is usually too narrow, so it needn't be nearer the real one than the gap without."], "caution": "The crystal's structure or ground state is in some doubt; see the notes after the results.", "structure": {"cell": {"a": 9.007}, "sites": [["Na", "8e", 0.199, 0.199, 0.199], ["Al", "6c", 0.25, 0.5, 0], ["Si", "6d", 0.25, 0, 0.5], ["O", "24i", 0.0519, 0.3584, 0.6514], ["I", "2a", 0, 0, 0]], "relaxed_in": "r²SCAN", "starting_structure": "a measured one from the Crystallography Open Database"}, "values": {"r²SCAN_gap_without_the_coupling_eV": 4.84, "r²SCAN_gap_with_the_coupling_eV": 4.58, "valence_top_at": "Γ", "conduction_bottom_at": "Γ", "valence_spin_splitting_meV": 0, "conduction_spin_splitting_meV": 0, "conduction_spin_splitting_coefficient_α_eV_Å": "under 0.05"}, "ground_state": {"method": "r²SCAN", "program": "dft", "energy_above_hull_meV_per_atom": 0, "magnetic_order": "none"}, "notes_on_the_results": {"notes": ["Without the coupling, the valence edge at Γ is a threefold level. With it, the second pair of levels there lies under 1 meV lower than the first, and the third 33 meV lower. The closest fit to one threefold level has a split-off energy of 33 meV. That doesn't count as a value, since without the coupling another level lies only 36 meV beyond it, and may be among those pairs.", "Without the coupling, the conduction edge isn't a threefold level that lies clear of the other bands, so it gets no split-off energy.", "Spins at the valence edge: the band's two branches lie within 1 meV of each other. At Γ the level is fourfold, or nearly, so no one Rashba coefficient describes it.", "Spins at the conduction edge: the band's two branches lie within 1 meV of each other. Near Γ they have no splitting that is linear in k, or one with a coefficient under 0.05 eV Å.", "The remaining notes are on the crystal's structure and ground state.", "The ground state's band edges weren't searched for again with spin–orbit coupling, so its gap with that may be too wide."]}, "run_times": {"this_property": ["r²SCAN+SOC single point with band energies (46 atoms, 3×3×3 k-mesh, with a search for the band edges): 35 min on 16 vCPUs (Intel Xeon)."]}}